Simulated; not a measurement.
{"formula": "SrCaMg", "space_group": "I4mm", "property": "Bader charges", "method": {"name": "r²SCAN, with Bader's analysis of the density", "program": "our DFT code", "known_error": "In our tests on over 100 crystals, our DFT code's and VASP's mean charges of an element differed by 0.01 e in the median, and by about 0.3 e at most, in perchlorates, where our DFT code's match a calculation with all the electrons."}, "notes": ["A Bader charge is not an oxidation state: in a salt it's usually smaller, and in an alloy it also counts how the atoms share the space.", "Our own script averages the atoms' charges, and gives any maximum of the density on a bond between two like atoms of a non-metal or metalloid to those atoms.", "Electrons between the atoms, as in an electride, count as an atom's unless the density has a maximum there."], "values": {"mean_charges_e": {"Sr": 1.03, "Ca": 0.75, "Mg": -1.78}, "mean_basin_volumes_Å3": {"Sr": 29.1, "Ca": 30.0, "Mg": 58.9}}, "structure": {"cell": {"a": 4.107, "c": 13.99}, "sites": [["Sr", "2a", 0, 0, 0], ["Ca", "2a", 0, 0, 0.2884], ["Mg", "2a", 0, 0, 0.6566]], "relaxed_in": "r²SCAN", "starting_structure": "a calculated one from the Alexandria database"}, "ground_state": {"method": "r²SCAN", "program": "our DFT code", "energy_above_hull_meV_per_atom": 41, "magnetic_order": "none"}, "run_times": {"this_property": ["Our DFT code, r²SCAN single point with Bader charges (3 atoms, 1,944 k-points): 18 s on 4 vCPUs (AMD EPYC)."]}}